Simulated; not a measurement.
{"fragment": "BCl", "formula": "BCl", "face": "Ir(111)", "about": "Part of a network of reactions for the thermal atomic layer deposition of Ir on itself. The slab was cut from the crystal at rev-vdW-DF2's lattice (a = 3.859 Å), and is 11.1 Å thick, with its lowest 67% of atoms held. In rev-vdW-DF2's tests of this slab with Cl, CO and an adatom, a finer k-mesh than the energies' moved an energy of adsorption by up to 0.02 eV (1.0%), a wider cell (where the site was the same) by 0.05 eV (2.3%), and more held layers by 0.06 eV (2.9%), where the percentages are of those energies' mean size.", "method": "Plane-wave PAW DFT. rev-vdW-DF2 made the structures and vibrations, from starts that learned potentials proposed, and r²SCAN+rVV10, optB88-vdW and RPBE are single points on those structures. optB88-vdW is close kin to rev-vdW-DF2, so their agreement shows little, and RPBE has no dispersion, so it binds large fragments too weakly. A star marks what is adsorbed. Each fragment is alone in its cell on a clean face, where a film that grows is crowded and rough. Energies are electronic, with no zero-point energy unless they say so. The slab is Ir96, with its lowest 64 atoms held, in a cell of 1.03 nm² by 27.5 Å, with a dipole correction. Its k-mesh is 2×2 shifted for structures and 3×3 shifted for energies, which are extrapolated from a Gaussian smearing of 0.2 eV. Each energy had a search for lower electronic states. rev-vdW-DF2's also tested for a magnet, and the other methods have spin only where it found one. Free molecules and solids were relaxed in rev-vdW-DF2 too, in cells and meshes of their own, and each method has one cutoff for them and the slab. Atoms count as bonded within 1.22 times the sum of their covalent radii plus 0.1 Å, and hollows of different stacking aren't told apart. Wavenumbers are with the slab held still, so by the reduced mass the stretch of a bond to one of its atoms is too low, by up to about half where that atom is much the lighter.", "search": "The learned potential PET-MAD relaxed 40 starts, which were made by docking it at random sites. It then tried 16 changes to the lowest. Another learned potential relaxed 48 more starts. DFT relaxed 2 of the proposed structures.", "known_errors": ["Against 9 binding energies of H, O and small molecules on Ru, Rh and Ir, derived from measurements, the mean absolute error was 0.33 eV (29% of the mean size) in rev-vdW-DF2, 0.49 (43%) in r²SCAN+rVV10, 0.33 (29%) in optB88-vdW and 0.29 (25%) in RPBE. In rev-vdW-DF2, all of them were too strong. RPBE's error is mostly that of NH₃ and two alkanes, which it binds too weakly or not at all. In rev-vdW-DF2, 7 differences between them of over 0.2 eV (0.61 on average) were 25% off, and 100% had the right sign. So rev-vdW-DF2 missed our pass mark (0.2 eV and 25%, with differences under 50% off and 85% right in sign). Trends between faces are barely tested. No measured case had a halogen, a precursor or a large ligand, or was on Mo or a compound.", "A random 75 early fragments were searched again, about three times as hard and from another seed. In rev-vdW-DF2 that found a state over 0.1 eV lower (3% of a mean formation energy) in 6 of them, by at most 0.8 eV. The larger ones among them had had about 50 to 65 starts on PET-MAD, where later ones have 112."], "formation_energy_eV": {"reaction": "BH3(g) + HCl(g) → BCl* + 2 H2(g)", "rev-vdW-DF2": -3.05, "r²SCAN+rVV10": -3.22, "optB88-vdW": -2.94, "RPBE": -2.51, "range": "0.71 eV, 24% of their mean size (0.28 eV without RPBE)", "signs": "agree"}, "in_rev-vdW-DF2": {"bonded": "B to 3 Ir", "bonds_to_the_slab_Å": {"B1–Ir(s)": [2.12, 2.13, 2.13]}, "own_bonds_Å": {"B1–Cl2": 1.74}, "bader_charge_e": 0.22, "bader_charges_e": {"B1": 0.87, "Cl2": -0.65}, "work_function_eV": {"clean": 5.75, "with_it": 5.81}, "d_band_centre_of_the_bonded_atoms_when_clean_eV": -2.13, "largest_move_of_a_slab_atom_Å": 0.09, "wavenumbers_cm-1": "76 77 258 335 346 906", "poses_and_their_eV_above_it_on_the_structures_mesh": [["B to 3 Ir", 0.0], ["B to 3 Ir", 0.13]], "structure_Å": "B1 0.00 0.00 1.43; Cl2 0.00 0.00 3.17; Ir(s) 1.40 -0.81 0.06; Ir(s) -0.02 1.63 0.06; Ir(s) -1.42 -0.80 0.06"}, "run_times": ["a search for a fragment's poses with the learned potential PET-MAD (98 atoms): 330 s on 16 vCPUs (Intel Xeon).", "relaxations with a learned potential, and not DFT (98 atoms): 5 s on one shared H100.", "rev-vdW-DF2 relaxation of a slab, 3 runs (96 to 98 atoms): 58 to 1,394 s each on 16 vCPUs (AMD EPYC, Intel Xeon).", "rev-vdW-DF2 single point on a slab, with a search for lower electronic states, 3 runs (96 to 98 atoms): 30 to 1,587 s each on 16 vCPUs (AMD EPYC, Intel Xeon).", "r²SCAN+rVV10 single point on a slab, with a search for lower electronic states, 2 runs (96 to 98 atoms): 206 to 316 s each on 16 vCPUs (AMD EPYC, Intel Xeon).", "optB88-vdW single point on a slab, with a search for lower electronic states, 2 runs (96 to 98 atoms): 52 to 222 s each on 16 vCPUs (AMD EPYC, Intel Xeon).", "RPBE single point on a slab, with a search for lower electronic states, 2 runs (96 to 98 atoms): 39 to 67 s each on 16 vCPUs (AMD EPYC).", "rev-vdW-DF2 force constants of an adsorbate by finite differences in the DFT code (98 atoms): 296 s on 16 vCPUs (AMD EPYC)."]}